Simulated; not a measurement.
{"formula": "MgZnV2O6", "space_group": "Cm", "property": "refractive index and optical absorption", "method": {"name": "r²SCAN+U by independent particles, moved to HSE06's gap, without excitons, local fields, phonons or spin–orbit coupling", "program": "dft", "known_error": "We have no test on magnets, and in our tests on 54 other crystals with direct gaps over 1.2 eV, it missed the refractive index measured below the gap by 3% on average."}, "notes": ["The onsets share the error of HSE06's gap. In our tests on seven magnetic oxides of Ti or V, HSE06's gap was 0.9 to 2.2 eV wider than the measured one.", "Coordinates of k are in the reciprocal axes of the conventional cell.", "The remaining notes are on the crystal's structure and ground state.", "r²SCAN+U can choose the wrong magnetic order, or give one to a crystal that really has none.", "A U can give moments to a compound with one d electron that really has none, as it does the metal SrVO₃, and VO₂, whose ions really pair."], "caution": "Some of these results are doubtful; see the notes after them.", "structure": {"cell": {"a": 10.297, "b": 3.754, "c": 6.925, "beta": 78.47}, "sites": [["Mg", "2a", 0, 0, 0], ["Zn", "2a", 0.2764, 0, 0.2354], ["V", "2a", 0.347, 0, 0.7743], ["V", "2a", 0.9417, 0, 0.4388], ["O", "2a", 0.0836, 0, 0.2645], ["O", "2a", 0.1847, 0, 0.8449], ["O", "2a", 0.4297, 0, 0.9944], ["O", "2a", 0.4027, 0, 0.4931], ["O", "2a", 0.8164, 0, 0.2846], ["O", "2a", 0.9097, 0, 0.7279]], "relaxed_in": "r²SCAN+U (U = 1 eV on V)", "starting_structure": "a calculated one from the Materials Project"}, "values": {"refractive_index_at_long_wavelengths": 1.89, "electronic_permittivity": 3.58, "refractive_index_at_589_nm": 1.94, "refractive_index_at_589_nm_by_polarisation": {"along b": 1.87, "at 32° from c": 1.91, "at 44° from a": 2.03}, "birefringence_at_long_wavelengths": 0.147, "birefringence_at_589_nm": 0.154, "abbe_number": 25, "onset_of_direct_absorption_at_1_per_μm_eV": 3.33, "onset_above_band_gap_eV": 0.16, "onset_of_direct_absorption_at_10_per_μm_eV": 4.05, "direct_absorption_at_589_nm_per_μm": 0, "efficiency_of_an_ideal_solar_cell_0.5_μm_thick_by_direct_absorption_percent": 1.8}, "ground_state": {"method": "r²SCAN+U", "program": "dft", "energy_above_hull_meV_per_atom": 59, "magnetic_order": "ferromagnetic", "kind_of_order_is_decided_in_this_method": false}, "notes_on_the_results": {"notes": ["Every transition is moved up by 1.66 eV, which makes the least direct gap 3.25 eV, as in HSE06. The band gap in HSE06 is 3.18 eV, and without phonons nothing is absorbed between the two.", "The transition across r²SCAN+U's least direct gap, at a point near k = (0.04, 0.5, 0.5), is forbidden or nearly so: its Kane energy 2|p|²/m is under 0.01 eV. No transition at that point up to 3.0 eV higher has a mean Kane energy of 1 eV.", "Some polarisation reaches 1 per μm at 3.29 eV, and each has done so by 3.70 eV. But they don't all reach it at once until 3.97 eV.", "Up to 10 eV, the mean ε₂, smoothed by 0.1 eV, has peaks of 1.1 at 4.1 eV, 0.66 at 4.6 eV, 4.9 at 7.9 eV and 5.0 at 8.4 eV.", "Sunlight (AM1.5G) offers 1.1 mA/cm² above the band gap of 3.18 eV, of which a film 500 nm thick on a mirror, with no reflection at its front, absorbs 0.7 by direct transitions. With only the radiative loss of a perfect absorber with that gap, a film's efficiency would be 1.8%. That is as uncertain as the absorption near the edge.", "The shift exceeds the gap that it corrects, so the strength of the absorption near the edge is uncertain. Where that absorption is strong, the index is uncertain too, even at long wavelengths. In a magnet one shift for all transitions is crude, and those within an ion's own shell, which colour many such crystals, are missing.", "The remaining notes are on the crystal's structure and ground state.", "The crystal's relaxation moved far from the starting structure.", "Learned potentials relaxed some other structures of this formula and put them higher, and DFT didn't calculate them, so one may still be lower.", "The magnetic order is undecided, since the lowest states are too close to rank with confidence."]}, "run_times": {"this_property": ["HSE06 single point with band energies (10 atoms, 60 k-points, bands at 6 k-points, spin-polarised): 29 s on 16 vCPUs (AMD EPYC).", "r²SCAN+U single point with independent-particle optics (10 atoms, 300 k-points, 83 bands, k·p interpolation between the k-points, spin-polarised): 45 s on 16 vCPUs (Intel Xeon).", "r²SCAN+U single point with independent-particle optics (10 atoms, 300 k-points, 1 k-point for the optics, 25 empty bands, spin-polarised): 38 s on 16 vCPUs (AMD EPYC).", "Together these used 30 vCPU-minutes."]}}